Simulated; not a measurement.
{"formula": "Fe5PdPt6", "space_group": "Cmmm", "property": "orbital make-up of the electronic states", "method": {"name": "r²SCAN, with Löwdin's projections of the states", "program": "our DFT code", "known_error": "In our tests on 61 crystals, our DFT code and VASP agreed within 0.05 eV on a centre and 1 point on a share nine times in ten, but another choice of orbitals often changes a share by 10 to 60% of itself, and typically moves a centre by 0.1 eV, or by 0.3 for an early metal's d and 0.7 for a metal's p."}, "notes": ["Our DFT code projects the states on free atoms' orbitals, made orthogonal by Löwdin's method, and our own script averages over energy, so counts and shares are approximate.", "A shell's centre is the mean energy of the middle 80% of its filled states, over all its element's atoms, and its marks are the means around their 10% and 90% points. Its count includes its share of the bonds, so a formally empty shell has one too.", "Energies are from the Fermi level, and states are counted down to −12 eV. A shell may have gaps between its marks, so its centre is a mean and needn't be a level. Weight in a distant band can pull a mark far out, and the centre too.", "Densities of states are of both spins, and are converged to about 5%, except beside narrow peaks and in dips. Those at the Fermi level are averaged over about 0.1 eV, so beside a steep edge they take in its tail.", "The rest of the states lies in shells that aren't named, such as most elements' outer s, or in no orbital, as between the atoms. Most metals' empty p shells aren't projected on, so their neighbours' counts and shares take in part of that weight.", "These states are calculated without spin–orbit coupling, which would split Pt 5d.", "The remaining notes are on the crystal's structure and ground state.", "r²SCAN can give a metal moments that are too large, or that the real one lacks, and can choose the wrong order."], "structure": {"cell": {"a": 3.882, "b": 11.727, "c": 7.477}, "sites": [["Fe", "2a", 0, 0, 0], ["Fe", "4i", 0, 0.3261, 0], ["Fe", "4j", 0, 0.339, 0.5], ["Pd", "2d", 0, 0, 0.5], ["Pt", "4l", 0, 0.5, 0.2354], ["Pt", "8n", 0, 0.168, 0.2518]], "relaxed_in": "r²SCAN", "starting_structure": "a calculated one from the Alexandria database"}, "values": {"filled_shells": {"Fe 3d": {"electrons_per_atom": 6.5, "centre_eV": -3.6, "lower_mark_eV": -5.8, "upper_mark_eV": -0.9}, "Pd 4d": {"electrons_per_atom": 9.3, "centre_eV": -3.31, "lower_mark_eV": -5.9, "upper_mark_eV": -1.2}, "Pt 5d": {"electrons_per_atom": 9.0, "centre_eV": -3.73, "lower_mark_eV": -6.1, "upper_mark_eV": -1.4}}, "states_at_the_fermi_level_per_eV_per_atom": 0.52, "mean_states_per_eV_per_atom_in_ranges_from_the_fermi_level": {"−1.5 to 0 eV": 0.82, "−0.3 to 0 eV": 0.56, "0 to 0.3 eV": 0.64, "0 to 1.5 eV": 0.87}, "shares_at_the_fermi_level_percent": {"Fe 3d": 53, "Pt 5d": 23, "Pd 4d": 6, "the rest": 18}, "states_at_the_fermi_level_per_eV_per_atom_of_its_element": {"Fe 3d": 0.67, "Pd 4d": 0.38, "Pt 5d": 0.24}}, "ground_state": {"method": "r²SCAN", "program": "our DFT code", "energy_above_hull_meV_per_atom": 0, "magnetic_order": "ferromagnetic"}, "notes_on_the_results": {"notes": ["Within 1.5 eV of the Fermi level the density of states, per eV and atom and averaged over about 0.1 eV, is highest (1.34) at the lower end of that range. Within 1.5 eV of the Fermi level it is lowest (0.52) at the Fermi level."]}, "run_times": {"this_property": ["Our DFT code, r²SCAN single point with density of states (12 atoms, 500 k-points, 2,916-point k-mesh for the density of states, spin-polarised): 2.0 min on 16 vCPUs (AMD EPYC)."]}}